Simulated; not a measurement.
{"formula": "Cu2ZnGeSe4", "space_group": "I-42m", "property": "point defect", "of": {"defect": "Cu on Zn's site"}, "method": {"name": "HSE06 supercell at one k-point, with the atoms relaxed from where r²SCAN left them after a search in PBEsol, and corrected for its size, with r²SCAN's changes of energy in a larger supercell of 128 atoms", "program": "VASP 6.6.1, with our DFT code for the band gap and the permittivities, our DFT code for the step to the valence-band top and the gap's change on relaxing, and pydefect 0.10.1 for the correction", "known_error": "This sort of defect wasn't checked systematically, but donors' levels deeper than 0.1 eV were 0.3 eV from measured ones on average, and anion vacancies' 0.5 eV; those tests had no larger supercell, no relaxation in the hybrid and no host whose gap r²SCAN closes. Any check of this hybrid's levels against measurement, here or in the notes, used r²SCAN's step from the supercell's highest filled level to the valence-band top. None was repeated with the hybrid's own step, which is used here. That step is calculated in our DFT code, and is taken to be the same in VASP."}, "notes": ["Charges from +1 to −3 were calculated, in a supercell of 48 atoms whose images lie 10.4 Å apart. There, at one mean-value k-point, away from Γ, VASP relaxed 13 defect structures with PBEsol, and then, with r²SCAN, the best at each charge that the defect held. A relaxation stops, often at its first step in the second functional, once it is predicted to gain under 4 meV more in the first or 8 meV in the second, and that gain is counted. One that runs out of steps may have up to 50 meV left. The size correction (after Kumagai and Oba) uses a static permittivity of 12.8 to 13.3 by axis, from our DFT code's perturbation theory with r²SCAN. That functional gives this crystal a direct gap of only 0.09 eV, so the permittivity is a rough one, from a coarse k-mesh that avoids the points of high symmetry.", "Where Cu has a partly filled d or f shell, its levels are less sure, since its starting structures and spins are r²SCAN's, and a hybrid too can misplace such a shell.", "Only the nearest neighbours are listed, so longer bonds may be left out.", "The remaining notes are on the crystal's structure and ground state.", "Another structure of this formula, one from our own calculations in space group I-4, lies 5 meV per atom below the crystal.", "r²SCAN puts Cu's and Ag's filled d levels too high, so such a compound's gap is typically 0.6 to 1.1 eV too narrow, and can close."], "caution": "Some of these results are doubtful; see the notes after them.", "values": {"host_band_gap_eV": 0.92, "stable_charges": [0, -1], "transition_levels": [{"charges": "0/-1", "above_valence_band_eV": null, "below_conduction_band_eV": null}]}, "structure": {"cell": {"a": 5.58, "c": 11.187}, "sites": [["Cu", "4d", 0, 0.5, 0.25], ["Zn", "2a", 0, 0, 0], ["Ge", "2b", 0, 0, 0.5], ["Se", "8i", 0.2451, 0.2451, 0.3709]], "relaxed_in": "r²SCAN", "starting_structure": "a calculated one from the Materials Project"}, "ground_state": {"method": "r²SCAN", "program": "our DFT code", "energy_above_hull_meV_per_atom": 8, "magnetic_order": "none"}, "notes_on_the_results": {"notes": ["VASP then relaxed the perfect cell and three of the defect's structures in HSE06, on the same lattice. The perfect cell's atoms moved by up to 0.04 Å, which gained 0.13 eV, and the defect's structures were given the same moves beforehand. The valence-band top is the perfect cell's highest level, moved by HSE06's own step from its k-point to the true top. The gap of 0.92 eV is HSE06's by our DFT code on r²SCAN's structure, plus the 0.12 eV by which relaxing widened it in the crystal's own cell. The step from the perfect cell's highest filled level to the valence-band top is 0.37 eV, by two HSE06 runs in our DFT code: the relaxed perfect supercell at its one k-point, and the crystal's own cell on a k-mesh, with its atoms given that part of the supercell's moves which keeps the crystal's symmetry. Having only one k-point shifts that level, usually downwards through the exact exchange, and counting the step from it cancels that error.", "A carrier that is widely spread in r²SCAN isn't shown to be localised in the hybrid. In so small a cell its exchange with itself and the size correction then make its level too deep, so that isn't settled. In our tests such acceptors came out 0.15 to 0.35 eV deeper than measured.", "With r²SCAN, VASP also relaxed the states that are stable or nearly so in a larger supercell, of 128 atoms whose images lie 15.8 Å apart, and corrected them likewise. That changed their energies by −0.17 eV at 0 and −0.02 eV at −1. HSE06 wasn't run in that cell, and its energies at those charges are given the same changes.", "As the Fermi level rises through the gap, the defect's charge goes from 0 to −1. (0/−1) isn't settled, and came out 0.20 eV above the valence-band top and 0.73 eV below the conduction-band bottom. No positive state was found to be stable in the gap (though the crossing (+1/0) lies only 0.50 eV inside the valence band).", "Counting from the valence-band top, the study from r²SCAN's energies, in HSE06's gap of 0.80 eV on r²SCAN's structure, has (0/−1) at 0.06 eV.", "At a charge of −1, it has 4 Se at 2.45 Å, where Zn had 4 Se at 2.48 Å. At a charge of 0, with one unpaired electron, it has 4 Se at 2.44 Å, where Zn had 4 Se at 2.48 Å.", "The defect's own relaxation in HSE06 gained 0.01 eV at +1, 0.01 eV at 0 and 0.02 eV at −1.", "The following capture's numbers are only for information, and aren't settled, since its level isn't. At a charge of 0 the defect can capture an electron from the conduction-band bottom, which frees 0.73 eV. The atoms then move, by 0.8 amu^½ Å in mass-weighted distance, and give 0.07 eV to phonons, so the emission peaks at 0.65 eV. Of that relaxation, 0.04 eV is the correction for the cell's size, mostly for the ions' polarisation beyond it. The motion and its forces are only those within the cell. They relax too little within the cell for the phonons' energy to be told from noise, but by a classical estimate the band is 0.14 eV wide at half its height at 300 K. As it came, that energy is 27 meV, for a Huang–Rhys factor of 2.7, which is only for information. The two states' parabolas cross 1.5 eV up, which is the classical barrier to capture without light. Any error in HSE06's gap passes into these energies."]}, "run_times": {"this_property": ["Our DFT code, r²SCAN single point (8 atoms, 75 k-points): 7 s on 4 vCPUs (AMD EPYC).", "Our DFT code, HSE06 single point with band energies, 2 runs (8 atoms, 5×5×5 k-mesh): 74 s (bands at 2 k-points) and 80 s (bands at 3 k-points) on 16 vCPUs (AMD EPYC).", "Our DFT code, HSE06 single point (8 atoms, 5×5×5 k-mesh): 39 s on 16 vCPUs (AMD EPYC).", "Our DFT code, r²SCAN single point with band energies (8 atoms, 147 k-points, bands at 4 k-points): 9 s on 4 vCPUs (AMD EPYC).", "Our DFT code, r²SCAN DFPT permittivity and Born charges with their ground state (8 atoms, 75 k-points): 11 min on 4 vCPUs (AMD EPYC).", "Our DFT code, r²SCAN DFPT Γ-point phonons with their ground state (8 atoms, 75 k-points): 12 min on 16 vCPUs (AMD EPYC).", "pydefect, finite-size charge corrections, 18 runs: 1 to 3 s each on 4 vCPUs (AMD EPYC), summing to 42 s.", "Our DFT code, HSE06 single point of the perfect supercell for the step to the valence-band top (48 atoms, 1 k-point): 35 s on 16 vCPUs (Intel Xeon).", "Our DFT code, HSE06 single point with band edges, on the relaxed atoms, for the step to the valence-band top (8 atoms, 125 k-points): 43 s on 16 vCPUs (Intel Xeon).", "Our DFT code, HSE06 single point with band edges for the step to the valence-band top (8 atoms, 125 k-points): 14 s on 16 vCPUs (Intel Xeon).", "Its runs, timed or not, include those on the perfect crystal, and the semilocal search for the defect's structures."]}}